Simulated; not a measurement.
{"film": "amorphous sp²-bonded BN", "guest": "Ni", "charge": "0", "method": "Plane-wave PAW DFT in our DFT code, at Γ, in fixed periodic cells with one added atom of the guest. Many starts were proposed by a learned potential, and r²SCAN found every structure here, with a cutoff of 330 eV, coarse grids and a held total spin. Energies are single points at those structures, with a free spin and the program's search for lower electronic states, in r²SCAN, r²SCAN+rVV10 and PBEsol at 570 eV, and in HSE06 and DD-PBE0 at 510 eV. (The cutoffs are smooth, and the program's warnings quote their upper ends, 10% higher.) Another method may prefer another site, spin or path than r²SCAN's. DD-PBE0 is PBE0 with 1/ε∞ of exact exchange, here 0.27. A full shell with a wide gap was tested for a magnetic state only in r²SCAN. There is no spin–orbit coupling, and no thermal or zero-point term. A cell's highest filled and lowest empty Kohn–Sham levels are given where they lie at the guest, shifted for its images, which can put them outside the gap.", "cells": "The film is modelled by 5 periodic cells, with no surface, which were chosen from 12 for a low energy and a wide gap. Each was built from chosen groups, with no dangling bond, by Wooten, Winer and Weaire's bond switching on our own rough springs, at a chosen 2.1 g/cm³, so its chemistry is assumed, and a deposited film has more defects. The learned potential PET-MAD-S 1.6 then relaxed each, with or without a brief anneal, and kept whichever of 20 or more local disturbances lowered it, and r²SCAN+rVV10 relaxed it to zero stress. This record uses 3 of them.", "check_against_measurements": "This film and charge haven't been checked. In the method's main check, which it missed, singly charged ions' barriers in SiO₂ and As₂Se₃ were about a quarter too low. Six looser comparisons were from 56% too low to 31% too high, and four disputed or doubtful measurements were missed by factors of 2 to 9.", "known_errors": "Cells' barriers scatter by a median 21% of their mean. A missed chain leaves a barrier too high, and a missed site too low. Searched twice as hard from another seed, 11 barriers under 2.8 eV moved by a mean of 7% (37% at worst). Higher ones are usually too high: 11 moved by a mean of 12% (39% at worst), mostly downwards. The RPA, at r²SCAN's structures, differed from 113 full shells' barriers by a mean of 4%, and VASP's r²SCAN from 14 barriers by 1%. In cells four times as large, 9 barriers at charge +1 moved by a mean of 1.4%, and 3 other saddles weren't found again. Real films have rarer and deeper traps, and other defects, than a few small cells do.", "film_alone": {"atoms_in_a_cell": {"B": 66, "N": 66}, "density_g_per_cm3": 2.14, "r²SCAN_permittivity_at_Γ_as_a_median_of_three_cells": {"static": 5.74, "optical": 3.69}, "gap_at_Γ_eV": {"r²SCAN": 2.53, "r²SCAN+rVV10": 2.5, "PBEsol": 1.99, "HSE06": 3.39, "DD-PBE0": 4.33}, "flaws_summed_over_these_cells": {"B with 4 bonds": 2}}, "definitions": "A cell's barrier is the highest top on the lowest chain of hops found that takes the guest from its lowest site to a site at least 10 Å away, and counts from the lowest site. The search, in r²SCAN, pulled the guest from the low sites in many directions, ran elastic bands between some of them, converged the saddles that mattered, and relaxed to both sides of each. The other methods were run only at the first site and r²SCAN's one or two highest tops, so they can miss their own highest. It's that atom's own barrier, with no field and no other defect. The charge is the whole cell's, and the barrier has no correction for its images. The film's strain energy is that of its atoms as they stand, with the guest taken away, over the untouched film. Its lasting change compares the last site with the first, each emptied and relaxed. Two of the film's atoms count as bonded up to 0.33 Å over their covalent radii's sum, unless both are Si, Ge, B or P and they share two or more N, O or C neighbours. A bond is listed as broken or made only if their distance also changes by over 0.5 Å, and a metal's contacts with metals, Si or Ge aren't listed.", "this_charge's_mean_energy_over_the_stablest_at_mid-gap_eV": {"r²SCAN": 0.0, "HSE06": 0.39}, "mean_barrier_eV": {"r²SCAN": 1.98, "r²SCAN+rVV10": 1.98, "PBEsol": 1.85, "HSE06": 1.98, "DD-PBE0": 2.01}, "methods_spread_percent_of_r²SCAN's": 8, "methods_agree_on_the_cells'_order": false, "rates": {"about": "log₁₀ of the rate a second of such a move, from each method's mean barrier, with an assumed prefactor of 10¹³ a second, no field, and the film and the charge unchanged. An error of 0.2 eV is 1.5 powers of ten at 400 °C.", "100 °C": {"r²SCAN": -13.7, "r²SCAN+rVV10": -13.7, "PBEsol": -12.0, "HSE06": -13.7, "DD-PBE0": -14.1, "r²SCAN's_slowest_and_fastest_cells": [-18.6, -11.1]}, "400 °C": {"r²SCAN": -1.8, "r²SCAN+rVV10": -1.8, "PBEsol": -0.9, "HSE06": -1.8, "DD-PBE0": -2.0, "r²SCAN's_slowest_and_fastest_cells": [-4.5, -0.3]}}, "by_cell": {"cell 1": {"search": "195 pulls and 11 bands met 116 sites and 36 converged saddles, in 14,272 force calls, of which the last 4,532 gained little or nothing. It had gone on from a lower site that was found after it first ended.", "barrier_eV": {"r²SCAN": 2.34, "r²SCAN+rVV10": 2.34, "PBEsol": 2.21, "HSE06": 2.22, "DD-PBE0": 2.24}, "r²SCAN": {"lowest_site": {"film's_bonds_changed": {"broken": {"B–N": 3}, "made": {"B–N": 3}}, "neighbours_Å": "N 1.86, N 2.00, B 2.09, B 2.23, B 2.44, N 2.44", "guest's_Bader_charge_e": 0.41, "cell's_moment_μB": 0, "highest_filled_level": {"over_the_film's_valence_edge_eV": 0.84, "share_on_the_guest": 0.81}, "film's_strain_energy_eV": 0.9, "atoms_within_3.6_Å_of_the_guest_xyz": "N -1.03 1.54 -0.10; N 0.95 -1.75 -0.20; B -0.04 1.61 -1.34; B 1.88 1.10 -0.50; B -0.32 -0.56 2.35; N -0.90 -1.64 1.57; B 0.76 -2.06 1.42; N 1.07 -0.94 2.39; B 0.01 -2.63 -0.94; B -1.93 -1.93 0.60; B 2.22 -1.44 -0.91; N 2.49 -0.08 -1.30; N 1.24 2.31 -1.16; N -1.41 -2.43 -0.66; N -1.17 -1.03 -2.65; N -0.85 0.64 2.91; N -0.62 1.46 -2.69; B -2.50 1.89 -0.34; B -2.05 -1.72 -1.70; N 2.76 1.47 0.68; B -1.58 0.39 -2.76; B -1.06 3.06 -0.08; B -0.45 2.04 2.56; N 0.78 2.63 2.07; B 2.20 2.03 1.87"}, "highest_top": {"distance_from_the_lowest_site_Å": 6.3, "film's_bonds_changed_since_then": {"made": {"B–N": 1}}, "neighbours_Å": "N 2.12, B 2.16, B 2.24, N 2.40, B 2.40, N 2.40", "guest's_Bader_charge_e": 0.35, "cell's_moment_μB": 0, "highest_filled_level": {"over_the_film's_valence_edge_eV": 1.68, "share_on_the_guest": 0.83}, "film's_strain_energy_eV": -0.02, "atoms_within_3.6_Å_of_the_guest_xyz": "N -1.86 0.72 0.72; B -0.53 -1.67 1.26; B -0.99 0.56 1.93; N 2.16 1.00 0.31; B 2.13 0.43 -1.03; N 1.81 -1.01 -1.22; B -2.40 -0.47 0.07; N -1.73 -1.71 0.37; N -0.62 -0.75 2.46; B 2.28 -0.05 1.37; N 2.21 -1.45 1.14; B 2.37 -1.86 -0.20; N -0.69 1.77 2.60; N -0.01 -3.06 1.56; B -2.81 1.88 0.64; B 2.48 2.43 0.61"}, "hops": [{"top_eV": 1.59, "neighbours_at_the_top_Å": "B 1.96, N 1.99, B 2.11, N 2.13, B 2.24, N 2.46", "next_site_eV": 0.97, "neighbours_there_Å": "N 1.85, N 1.86, B 1.92, B 2.08", "guest_moves_Å": 2.3, "film's_largest_move_Å": 0.2}, {"top_eV": 2.31, "neighbours_at_the_top_Å": "B 1.96, B 1.96, N 1.98, N 2.01, N 2.15", "next_site_eV": 1.41, "neighbours_there_Å": "N 2.08, N 2.11, B 2.17, B 2.17, B 2.28", "guest_moves_Å": 3.7, "film's_largest_move_Å": 0.4, "lesser_sites_passed": 4}, {"top_eV": 1.61, "neighbours_at_the_top_Å": "N 1.97, B 2.07, N 2.13", "next_site_eV": 1.25, "neighbours_there_Å": "N 1.90, N 1.94, B 2.15, B 2.28", "guest_moves_Å": 1.3, "film's_largest_move_Å": 0.5}, {"top_eV": 2.34, "neighbours_at_the_top_Å": "N 2.12, B 2.16, B 2.24, N 2.40, B 2.40, N 2.40", "next_site_eV": 0.92, "neighbours_there_Å": "N 1.91, N 1.93, B 2.00", "guest_moves_Å": 3.8, "film's_largest_move_Å": 0.3, "lesser_sites_passed": 1}, {"top_eV": 1.78, "neighbours_at_the_top_Å": "N 1.90, N 2.30, N 2.34", "next_site_eV": 1.6, "neighbours_there_Å": "N 1.94, N 1.97, B 2.02", "guest_moves_Å": 1.3, "film's_largest_move_Å": 0.4, "lesser_sites_passed": 1}, {"top_eV": 2.29, "neighbours_at_the_top_Å": "N 1.94, B 2.06, N 2.34, B 2.35", "next_site_eV": 1.91, "neighbours_there_Å": "N 1.94, N 1.97, B 2.18, B 2.22", "guest_moves_Å": 3.5, "film's_largest_move_Å": 0.4, "lesser_sites_passed": 4}], "film's_bonds_changed_at_the_end": {"made": {"B–N": 1}}, "lasting_change_in_the_film_eV": -0.03}}, "cell 2": {"search": "176 pulls and 8 bands met 79 sites and 31 converged saddles, in 9,928 force calls, of which the last 4,297 gained little or nothing.", "barrier_eV": {"r²SCAN": 1.82, "r²SCAN+rVV10": 1.8, "PBEsol": 1.78, "HSE06": 1.85, "DD-PBE0": 1.85}, "r²SCAN": {"lowest_site": {"film's_bonds_changed": {"broken": {"B–N": 1}, "made": {"B–N": 2}}, "neighbours_Å": "N 1.89, N 1.98, B 2.03, B 2.14", "guest's_Bader_charge_e": 0.35, "cell's_moment_μB": 0, "highest_filled_level": {"over_the_film's_valence_edge_eV": 0.64, "share_on_the_guest": 0.71}, "film's_strain_energy_eV": -1.78, "atoms_within_3.6_Å_of_the_guest_xyz": "N -0.06 -0.46 -1.83; N 0.69 0.39 1.81; B -0.66 0.98 -1.65; B -1.93 -0.93 0.10; B 1.36 -0.62 -2.19; B 0.86 -0.99 2.36; B -1.02 -1.59 -2.01; N -1.67 -1.74 1.37; N 0.70 -2.23 1.58; B -0.38 1.04 2.59; N 0.22 2.17 -1.92; N -2.06 -1.77 -1.14; N -2.94 0.17 0.02; B 2.07 1.11 1.94; N -2.08 0.99 -2.18; N 2.15 0.57 -2.34; B -0.61 -2.78 1.62; B 1.47 1.79 -2.57; B -3.21 0.56 -1.40; N -0.68 2.45 2.51"}, "highest_top": {"distance_from_the_lowest_site_Å": 3.5, "film's_bonds_changed_since_then": "none", "neighbours_Å": "N 2.00, B 2.12, N 2.38, B 2.40", "guest's_Bader_charge_e": 0.33, "cell's_moment_μB": 0, "highest_filled_level": {"over_the_film's_valence_edge_eV": 1.54, "share_on_the_guest": 0.78}, "film's_strain_energy_eV": -2.24, "atoms_within_3.6_Å_of_the_guest_xyz": "N -0.47 0.98 1.67; B 0.75 0.21 1.97; N 1.17 -1.83 -0.97; B -0.14 -1.79 -1.59; B -1.81 0.42 1.78; N 0.75 -1.24 2.18; N 0.74 1.40 -2.10; N -0.46 -0.80 -2.58; B -0.57 -1.81 2.00; B 2.30 -1.17 -1.66; N -1.82 -0.99 2.34; N 2.79 0.14 -1.40; B 2.17 1.36 -1.79; B 0.22 0.42 -3.10; N 1.90 0.98 2.32; B 0.11 2.68 -1.84; B -2.21 1.72 -1.74; B -0.36 2.24 2.51; B -1.86 -0.52 -2.80; N -1.04 -2.95 -1.58; N -1.31 2.89 -1.60; B 2.99 0.18 1.94; B 1.59 -3.16 -0.49"}, "hops": [{"top_eV": 1.04, "neighbours_at_the_top_Å": "N 1.95, N 2.03, B 2.08, B 2.18, N 2.26", "next_site_eV": 0.8, "neighbours_there_Å": "N 1.92, N 1.95, B 2.12", "guest_moves_Å": 2.4, "film's_largest_move_Å": 0.2, "lesser_sites_passed": 1}, {"top_eV": 1.82, "neighbours_at_the_top_Å": "N 2.00, B 2.12, N 2.38, B 2.40", "next_site_eV": 0.83, "neighbours_there_Å": "N 1.85, N 1.85", "guest_moves_Å": 2.9, "film's_largest_move_Å": 0.4}, {"top_eV": 1.49, "neighbours_at_the_top_Å": "N 2.00, B 2.11, B 2.20, B 2.22, B 2.26, N 2.26, N 2.29", "next_site_eV": 0.63, "neighbours_there_Å": "N 1.95, N 1.99, B 2.09, B 2.17", "guest_moves_Å": 2.6, "film's_largest_move_Å": 0.3}, {"top_eV": 1.56, "neighbours_at_the_top_Å": "N 1.94, B 2.27, N 2.45, N 2.50, B 2.63", "next_site_eV": 1.37, "neighbours_there_Å": "B 2.04, N 2.09, N 2.15, N 2.41", "guest_moves_Å": 3.0, "film's_largest_move_Å": 0.4, "lesser_sites_passed": 1}, {"top_eV": 1.63, "neighbours_at_the_top_Å": "N 2.00, B 2.13, B 2.15, B 2.36, N 2.38, N 2.52", "next_site_eV": 0.76, "neighbours_there_Å": "N 1.92, N 1.96, B 2.02", "guest_moves_Å": 1.5, "film's_largest_move_Å": 0.4, "lesser_sites_passed": 1}], "film's_bonds_changed_at_the_end": "none", "lasting_change_in_the_film_eV": 0.0}}, "cell 3": {"search": "9 paths that a learned potential proposed, 534 pulls (32 of them drawing together atoms of the film that had lost a bond) and 19 bands met 194 sites and 79 converged saddles, in 24,404 force calls, of which the last 4,269 gained little or nothing.", "barrier_eV": {"r²SCAN": 1.78, "r²SCAN+rVV10": 1.81, "PBEsol": 1.57, "HSE06": 1.86, "DD-PBE0": 1.94}, "r²SCAN": {"lowest_site": {"film's_bonds_changed": {"broken": {"B–N": 6}, "made": {"B–N": 6, "B–B": 1}}, "neighbours_Å": "N 1.80, N 1.85, N 1.97, N 1.98, B 2.10", "guest's_Bader_charge_e": 0.84, "cell's_moment_μB": 0, "lowest_empty_level": {"over_the_film's_valence_edge_eV": 1.83, "share_on_the_guest": 0.37}, "film's_strain_energy_eV": -0.1, "atoms_within_3.6_Å_of_the_guest_xyz": "N -0.17 1.51 0.97; N -0.56 0.92 -1.50; N 0.88 -1.11 1.37; N -0.47 -1.87 -0.45; B -0.37 -1.78 1.06; B 0.84 1.33 -1.84; B -1.56 1.86 0.99; B 2.13 -1.48 0.58; N 2.66 -0.38 -0.18; B -1.34 0.02 -2.42; B -1.91 -1.85 -0.89; B 0.92 2.35 1.25; B -1.41 2.15 -1.31; B 1.64 -0.58 2.57; N -2.39 -0.89 -1.82; N -2.39 2.06 -0.25; N 1.32 2.59 -1.33; B 0.21 -3.10 -0.87; B 3.11 0.56 0.82; N -1.42 -2.33 1.81; N 1.59 0.77 -2.86; B 1.77 2.97 -0.03; N 2.63 0.42 2.23; B 3.14 -0.20 -1.52"}, "highest_top": {"distance_from_the_lowest_site_Å": 4.6, "film's_bonds_changed_since_then": {"broken": {"B–B": 1}, "made": {"B–N": 3}}, "neighbours_Å": "B 1.72, N 1.95, N 1.97, N 2.21", "guest's_Bader_charge_e": 0.38, "cell's_moment_μB": 0, "lowest_empty_level": {"over_the_film's_valence_edge_eV": 1.69, "share_on_the_guest": 0.38}, "film's_strain_energy_eV": 0.24, "atoms_within_3.6_Å_of_the_guest_xyz": "B -1.04 -0.22 -1.35; N 0.81 -1.77 -0.14; N -1.61 1.13 -0.13; N 0.13 1.18 1.87; B -1.34 1.27 1.42; B 1.72 -1.43 0.93; B 1.25 -1.57 -1.54; B -0.36 -2.62 0.20; N 1.02 -1.13 2.18; B 1.11 0.30 2.48; B -2.80 0.22 0.45; N -2.34 0.27 1.80; B -0.25 -1.69 2.49; N -2.07 -0.49 -2.17; B -2.08 2.22 -0.99; N 0.29 -1.99 -2.51; N 2.53 -0.99 -1.78; N -0.79 -2.74 1.62; N 3.09 -1.22 0.64; B 0.04 2.53 2.30"}, "hops": [{"top_eV": 1.42, "top_is": "the highest point of a pull or a band, as no saddle converged", "neighbours_at_the_top_Å": "B 1.92, N 1.95, N 1.96, B 2.15, N 2.24, B 2.35", "next_site_eV": 0.79, "neighbours_there_Å": "N 1.98, B 1.98, N 2.01, B 2.20, B 2.22, B 2.22, N 2.38, N 2.41", "guest_moves_Å": 1.6, "film's_largest_move_Å": 1.2, "lesser_sites_passed": 1}, {"top_eV": 1.78, "neighbours_at_the_top_Å": "B 1.72, N 1.95, N 1.97, N 2.21", "next_site_eV": 0.31, "neighbours_there_Å": "B 1.82, N 1.90, N 1.96, N 2.52", "guest_moves_Å": 2.8, "film's_largest_move_Å": 1.2, "lesser_sites_passed": 3}, {"top_eV": 1.6, "neighbours_at_the_top_Å": "B 1.83, N 1.86, B 2.43, N 2.53", "next_site_eV": 0.88, "neighbours_there_Å": "N 1.83, B 1.83, B 2.22, N 2.22", "guest_moves_Å": 1.6, "film's_largest_move_Å": 1.0}, {"top_eV": 1.48, "neighbours_at_the_top_Å": "B 1.80, N 1.89, N 2.06, B 2.13", "next_site_eV": 0.93, "neighbours_there_Å": "B 1.81, N 1.99, N 2.01, B 2.16", "guest_moves_Å": 0.3, "film's_largest_move_Å": 0.8}, {"top_eV": 1.56, "neighbours_at_the_top_Å": "N 1.92, B 2.02, B 2.13, N 2.28", "next_site_eV": 0.7, "neighbours_there_Å": "N 1.98, B 2.02, N 2.03, N 2.21, B 2.24", "guest_moves_Å": 6.4, "film's_largest_move_Å": 1.3, "lesser_sites_passed": 6}, {"top_eV": 1.78, "neighbours_at_the_top_Å": "N 1.96, B 2.06, B 2.09, N 2.24, B 2.29, B 2.59, B 2.61", "next_site_eV": 1.17, "neighbours_there_Å": "N 1.94, N 2.10, N 2.14, B 2.18", "guest_moves_Å": 6.2, "film's_largest_move_Å": 0.2, "lesser_sites_passed": 6}], "film's_bonds_changed_at_the_end": {"broken": {"B–N": 2, "B–B": 1}, "made": {"B–N": 4}}, "lasting_change_in_the_film_eV": -0.86}}}, "doubts": ["Some of these results are doubtful; see the notes after them."], "notes_on_the_results": {"doubts": ["At the highest top in cell 1, the state in HSE06 and DD-PBE0 has opposite spins on different atoms, but the structure was found without spin.", "At the highest top in cell 2, the state in DD-PBE0 has opposite spins on different atoms, but the structure was found without spin."]}, "run_times": ["further relaxations at one charge, in r²SCAN at the searches' cutoff, in our DFT code, 3 runs (133 atoms): 83 to 117 s each on one H100.", "a stretch of the search for hops, in r²SCAN at the searches' cutoff, in our DFT code, 6 runs (133 atoms): 293 to 968 s each on one H100.", "bands that could complete a lower chain, in r²SCAN at the searches' cutoff, in our DFT code, 3 runs (133 atoms): 29 to 40 s each on one H100.", "relaxations of the film with the guest taken out, in r²SCAN at the searches' cutoff, in our DFT code, 5 runs (132 atoms): 220 to 303 s each on 4 vCPUs (AMD EPYC, AMD EPYC 9755).", "single points in r²SCAN, with the search for lower states, in our DFT code, 14 runs (132 to 133 atoms): 76 to 640 s each on 8 vCPUs (AMD EPYC, AMD EPYC 9755, Intel Xeon Platinum 8259CL).", "single points in r²SCAN, then r²SCAN+rVV10, then PBEsol, with the search for lower states, in our DFT code, 9 runs (133 atoms): 188 to 313 s each on 8 vCPUs (AMD EPYC 9755, Intel Xeon 6975P-C).", "single points in HSE06, then DD-PBE0, with the search for lower states, in our DFT code, 9 runs (133 atoms): 32 to 48 s each on one H100.", "searches for saddles and their ends with a learned potential, and not DFT, 2 runs (133 atoms): 433 to 487 s each on one shared H100.", "saddles from proposed paths, in r²SCAN at the searches' cutoff, in our DFT code (133 atoms): 194 s on one H100."]}